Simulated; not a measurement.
{"formula": "Zn3MnO4", "space_group": "I-42m", "property": "band gap and magnetic moments under pressure", "method": {"name": "r²SCAN+U (U = 1.7 eV on Mn), from cells of slightly less and more volume with the shape and atoms relaxed, at 0 K", "program": "dft", "known_error": "In our tests of r²SCAN on nine mostly stiff crystals without moments, the gap's dE/d ln V was on average 1.0 eV from the measured one and its dE/dP 7 meV per GPa, though a soft crystal's error per GPa can be many times that, and those tests say nothing of a magnet's slopes."}, "notes": ["The remaining notes are on the crystal's structure and ground state.", "In our tests on oxides of divalent Mn or Ni, the gap in r²SCAN with a U was mostly too narrow, by up to 1.8 eV.", "r²SCAN+U can choose the wrong magnetic order, or give one to a crystal that really has none."], "caution": "Some of these results are doubtful; see the notes after them.", "values": {"gap_slope_with_pressure_meV_per_GPa": 2.4, "gap_slope_with_log_volume_eV": -0.34, "least_direct_gap_slope_with_log_volume_eV": -0.34, "log_moment_slope_with_log_volume": 0.03, "hydrostatic_bulk_modulus_GPa": 142}, "structure": {"cell": {"a": 4.607, "c": 9.19}, "sites": [["Zn", "2a", 0, 0, 0], ["Zn", "4d", 0, 0.5, 0.25], ["Mn", "2b", 0, 0, 0.5], ["O", "8i", 0.2423, 0.2423, 0.1284]], "relaxed_in": "r²SCAN+U (U = 1.7 eV on Mn)", "starting_structure": "a calculated one from the Alexandria database"}, "ground_state": {"method": "r²SCAN+U", "program": "dft", "energy_above_hull_meV_per_atom": 22, "band_gap_eV": 0.74, "magnetic_order": "antiferromagnetic"}, "notes_on_the_results": {"notes": ["With 2% less and more volume (steps of 0.02 in ln V), and the shape and atoms relaxed, in the same magnetic order, the pressure changes by +2.97 and −2.72 GPa, which is a bulk modulus of 142 GPa. Each 1% of volume changes a by 0.33% and c by 0.34%.", "The r²SCAN+U gap changes by +6 meV when squeezed and by −7 meV when stretched, so dE/d ln V is −0.34 eV and dE/dP is 2.4 meV per GPa.", "The gap stays direct, so the least direct gap has nearly the same slope.", "The integral of the spin density's size, which is 0.62 μB per atom, changes by −0.05% when squeezed and by +0.05% when stretched, so d ln m/d ln V is 0.03.", "A slope of under 1 eV in the volume is within the method's error, so even its sign is unsure.", "The remaining notes are on the crystal's structure and ground state.", "Another structure of this formula, one from Alexandria in space group Pmn2_1, lies 10 meV per atom below the crystal."]}, "run_times": {"this_property": ["r²SCAN+U relaxation in a fixed cell, 8 runs (16 atoms, 192 k-points, spin-polarised): from 15 s (1 step) to 29 s (4 steps) on 16 vCPUs (AMD EPYC), summing to 2.8 min.", "r²SCAN+U single point with band energies, 3 runs (16 atoms, 192 k-points, spin-polarised): from 14 s (bands at 32 k-points) to 17 s (bands at 61 k-points) on 16 vCPUs (AMD EPYC), summing to 47 s.", "Together these used 57 vCPU-minutes."]}}